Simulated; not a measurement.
{"material": "Sc₃In on Si(111)", "family": "metallic compounds on silicon and germanium", "design": {"semiconductor": "Si", "face": "(111)", "contact": "Sc3In"}, "name": "Sc₃In on Si(111)", "semiconductor": "Si", "semiconductor_face": "(111)", "contact": "Sc3In", "contact_structure": "relaxed from COD 2310365", "contact_space_group": "P6_3/mmc", "spin": "none, so any magnetic order is left out", "terminating_element": null, "segregated_element": null, "method": "Periodic cells of alternating semiconductor and contact, each with two interfaces and its own orientation of the contact, which takes the strain. The learned potential PET-MAD chose each cell's endings and arrangement. Our DFT code then relaxed all but the semiconductor's middle in r²SCAN (PAW, 480 eV). A barrier joins r²SCAN's Fermi level to the bulk's HSE06 band edges through the electrostatic potential in that middle, with spin–orbit coupling in the valence edge. It and the interface energy are means of the cell's two interfaces. The interface energy is against the bulk semiconductor and the strained contact, whose strain energy is the learned potential's, at the chemical potentials given, which are in the middle of any range that is left free, and against the pure element for any added atoms. That with no reservoir has each cell at the potentials that favour it least, of those that the two crystals allow. A relaxation has settled once its forces are under 0.12 eV/Å and the next step promises under 0.03 eV, or once they are under 0.35 eV/Å and two steps have gained under 0.03 eV.", "check_against_measurements": {"summary": "This method failed its comparison with measurements on such contacts. Against published barriers of 12 compound contacts on Si and Ge, half of them sputtered nitrides and most with one reading, it was 0.30 eV off (root mean square). The difference between two contacts was 0.36 eV off, which is worse than the 0.26 eV of predicting none, and had the right sign in only 7 of 18 pairs that differ by 0.2 eV or more. Three of the nitrides, including the worst miss, had an amorphous layer at the interface, which the calculation lacks, but it fails without them too. SiGe and interface energies are unchecked. So these values are this method's, and aren't known to be a real contact's.", "properties": {}}, "notes": ["every interface is clean and at 0 K; the search lets the outer 3 to 4 Å of each crystal mix, which for a reactive metal can take up most or all of the contact, as that may be only 11 Å thick", "the search is short and can miss the lowest arrangement, and the barriers have no image lowering or band bending", "the k-mesh is shifted to leave out the zone's centre, so states at a band's very edge aren't sampled; a negative barrier means that the Fermi level lies in the band, and its size is rough", "VASP supplied the band edges' small steps from the k-mesh to the true extrema, and the spin–orbit shift"], "caution": "Some of these results are doubtful; see the notes after them.", "electron_barrier_eV": 0.25, "hole_barrier_eV": 0.87, "hse06_band_gap_eV": 1.12, "interface_energy_J_per_m2": -0.59, "interface_energy_with_no_reservoir_J_per_m2": -0.37, "values_are": "means over the cells", "cells_without_a_result": 0, "barrier_standard_error_eV": 0.18, "barrier_standard_error_is": "from these cells' scatter", "chemical_potentials_against_the_elements_eV": {"Si": 0.0, "Sc": -0.24, "In": -0.73}, "cells": [{"contact_face": "(10-10)", "contact_strains_percent": [3.5, -0.9], "area_angstrom2": 102.5, "formula": "In12Sc51Si127", "electron_barrier_eV": 0.43, "hole_barrier_eV": 0.69, "interface_energy_J_per_m2": -0.76, "k_mesh": [4, 2, 1], "largest_force_eV_per_angstrom": 0.116, "relaxation_settled": true, "thickest_mixed_layer_angstrom": 4.8, "contact_atoms": 63, "contact_atoms_over_3.6_angstrom_from_the_semiconductors": 26, "structure_from_the_learned_potential": {"lattice_angstrom": [[0.0, 6.662, 0.0], [-15.386, 0.0, 0.0], [3.116, 2.695, 38.602]], "species": ["In", "In", "In", "Sc", "Sc", "Si", "Sc", "Sc", "Sc", "Sc", "Sc", "Sc", "Si", "Si", "Sc", "Sc", "Si", "Sc", "Sc", "Si", "Si", "Si", "Si", "Sc", "Si", "Si", "Si", "Sc", "Si", "Si", "Si", "Sc", "Si", "Sc", "Si", "Si", "Si", "Si", "Si", "Si", "Si", "Si", "Si", "Si", "Si", "Si", "Si", "Si", "Si", "Si", "Si", "Si", "Si", "Si", "Si", "Si", "Si", "Si", "Si", "Si", "Si", "Si", "Si", "Si", "Si", "Si", "Si", "Si", "Si", "Si", "Si", "Si", "Si", "Si", "Si", "Si", "Si", "Si", "Si", "Si", "Si", "Si", "Si", "Si", "Si", "Si", "Si", "Si", "Si", "Si", "Si", "Si", "Si", "Si", "Si", "Si", "Si", "Si", "Si", "Si", "Si", "Si", "Si", "Si", "Si", "Si", "Si", "Si", "Si", "Si", "Si", "Si", "Si", "Si", "Si", "Si", "Si", "Si", "Si", "Si", "Si", "Si", "Si", "Si", "Si", "Si", "Si", "Si", "Si", "Si", "Si", "Si", "Sc", "Si", "Si", "Sc", "Si", "Si", "Sc", "Si", "Si", "Si", "Si", "Si", "Si", "Sc", "Sc", "Sc", "Sc", "Sc", "Si", "Si", "Si", "Si", "Sc", "Sc", "Sc", "Sc", "Sc", "Sc", "Sc", "Sc", "In", "In", "In", "Sc", "In", "In", "In", "Sc", "Sc", "Sc", "Sc", "Sc", "Sc", "Sc", "Sc", "Sc", "Sc", "Sc", "Sc", "Sc", "Sc", "Sc", "Sc", "Sc", "Sc", "In", "In", "In"], "cartesian_positions_angstrom": [[-13.645, 2.684, -15.648], [-3.182, 2.912, -15.566], [-8.23, 2.695, -15.518], [-8.9, 5.724, -15.227], [-3.354, 6.33, -15.228], [-11.588, 4.284, -15.033], [-13.139, 6.413, -14.794], [-0.563, 4.662, -14.741], [-0.67, 1.382, -14.513], [-10.759, 1.83, -14.124], [-5.906, 4.409, -14.132], [-6.15, 0.981, -14.088], [-1.843, 6.28, -12.926], [-8.044, 5.964, -12.756], [-3.289, 2.267, -12.671], [-13.772, 2.873, -12.715], [-4.212, 6.024, -12.578], [-10.858, 5.06, -12.562], [-8.348, 3.035, -12.436], [-12.328, 0.646, -12.282], [-0.929, 3.961, -12.197], [-5.78, 2.764, -12.005], [-0.759, 1.492, -11.665], [-14.607, 5.992, -11.502], [-10.963, 2.6, -11.458], [-7.125, 0.948, -11.23], [-4.744, 0.804, -10.755], [-6.411, 5.05, -10.562], [-12.823, 3.889, -10.498], [-2.221, 3.033, -10.455], [-9.221, 4.362, -10.355], [-9.588, 0.51, -10.341], [-12.106, 6.087, -10.312], [-2.234, 5.97, -10.257], [-15.39, 6.598, -8.513], [-5.774, 3.353, -8.418], [-7.688, 6.591, -8.309], [-3.97, 0.044, -8.285], [-9.588, 3.423, -8.236], [-13.397, 3.36, -8.262], [-1.897, 3.334, -8.169], [-11.588, 0.011, -8.13], [-1.922, 1.052, -7.514], [-13.551, 1.127, -7.502], [-9.593, 1.141, -7.51], [-3.896, 4.444, -7.477], [-15.336, 4.474, -7.475], [-5.855, 1.182, -7.476], [-7.633, 4.422, -7.41], [-11.518, 4.439, -7.386], [-5.77, 1.11, -5.104], [-7.693, 4.442, -5.104], [-1.923, 1.11, -5.104], [-3.846, 4.442, -5.104], [-13.462, 1.11, -5.104], [0.0, 4.442, -5.104], [-9.616, 1.11, -5.104], [-11.539, 4.442, -5.104], [-3.846, 2.221, -4.318], [-5.77, 5.552, -4.318], [0.0, 2.221, -4.318], [-1.923, 5.552, -4.318], [-11.539, 2.221, -4.318], [-13.462, 5.552, -4.318], [-7.693, 2.221, -4.318], [-9.616, 5.552, -4.318], [-3.846, 2.221, -1.963], [-5.77, 5.552, -1.963], [0.0, 2.221, -1.963], [-1.923, 5.552, -1.963], [-11.539, 2.221, -1.963], [-13.462, 5.552, -1.963], [-7.693, 2.221, -1.963], [-9.616, 5.552, -1.963], [-1.923, 3.331, -1.178], [-3.846, 0.0, -1.178], [-13.462, 3.331, -1.178], [0.0, 6.662, -1.178], [-9.616, 3.331, -1.178], [-11.539, 6.662, -1.178], [-5.77, 3.331, -1.178], [-7.693, 6.662, -1.178], [-1.923, 3.331, 1.178], [-3.846, 6.662, 1.178], [-13.462, 3.331, 1.178], [0.0, 6.662, 1.178], [-9.616, 3.331, 1.178], [-11.539, 6.662, 1.178], [-5.77, 3.331, 1.178], [-7.693, 6.662, 1.178], [0.0, 4.442, 1.963], [-1.923, 1.11, 1.963], [-11.539, 4.442, 1.963], [-13.462, 1.11, 1.963], [-7.693, 4.442, 1.963], [-9.616, 1.11, 1.963], [-3.846, 4.442, 1.963], [-5.77, 1.11, 1.963], [0.0, 4.442, 4.318], [-1.923, 1.11, 4.318], [-11.539, 4.442, 4.318], [-13.462, 1.11, 4.318], [-7.693, 4.442, 4.318], [-9.616, 1.11, 4.318], [-3.846, 4.442, 4.318], [-5.77, 1.11, 4.318], [-13.462, 5.552, 5.104], [0.0, 2.221, 5.104], [-9.616, 5.552, 5.104], [-11.539, 2.221, 5.104], [-5.77, 5.552, 5.104], [-7.693, 2.221, 5.104], [-1.923, 5.552, 5.104], [-3.846, 2.221, 5.104], [-11.572, 2.245, 7.409], [-13.56, 5.584, 7.42], [-9.652, 5.545, 7.475], [-15.375, 2.165, 7.458], [-7.618, 2.253, 7.472], [-1.896, 5.545, 7.489], [-3.857, 2.228, 7.489], [-5.785, 5.485, 7.517], [-11.625, 0.013, 8.173], [-9.63, 3.257, 8.213], [-7.734, 0.017, 8.217], [-3.848, 6.64, 8.221], [-13.47, 3.395, 8.259], [-1.872, 3.299, 8.265], [-0.02, 6.638, 8.404], [-5.726, 3.311, 8.487], [-9.992, 2.263, 10.375], [-11.913, 0.705, 10.395], [-10.257, 5.005, 10.472], [-13.146, 4.169, 10.501], [-8.329, 0.503, 10.46], [-14.696, 1.602, 10.459], [-3.843, 6.715, 10.586], [-1.636, 3.259, 10.63], [-4.409, 2.94, 11.056], [-6.085, 0.794, 11.231], [-6.854, 3.942, 11.685], [-2.081, 1.164, 11.778], [-15.032, 3.999, 11.928], [-10.423, 0.439, 12.271], [-5.139, 5.441, 12.205], [-11.943, 2.714, 12.449], [-2.374, 5.168, 12.475], [-13.08, 6.152, 12.696], [-8.956, 2.774, 12.868], [-7.857, 6.167, 12.998], [-10.541, 4.982, 13.18], [-6.396, 2.089, 13.154], [-14.386, 1.958, 13.179], [-2.681, 2.698, 13.595], [-0.898, 0.625, 14.377], [-4.447, 0.627, 14.219], [-5.102, 4.012, 14.486], [-0.201, 3.932, 14.648], [-10.444, 0.534, 14.938], [-10.452, 3.781, 15.487], [-7.498, 1.878, 15.652], [-13.298, 1.894, 15.618], [-13.036, 5.5, 15.86], [-7.83, 5.441, 15.944], [-2.697, 5.532, 15.928], [-2.753, 2.424, 16.17], [-5.268, 2.206, 17.752], [-10.38, 2.084, 17.826], [-0.182, 2.23, 17.689], [-5.233, 5.585, 17.53], [-10.421, 5.696, 17.829], [-0.178, 5.61, 17.583], [-7.796, 0.533, 18.631], [-12.988, 0.608, 18.592], [-2.7, 0.585, 18.7], [-7.84, 3.835, 18.452], [-12.953, 3.84, 18.382], [-2.742, 3.911, 18.741], [-5.28, 3.79, 20.547], [-10.401, 3.807, 20.427], [-15.518, 3.873, 20.417], [-5.192, 0.474, 20.471], [-10.385, 0.604, 20.664], [-15.545, 0.6, 20.514], [-7.801, 5.48, 21.391], [-12.999, 5.513, 21.191], [-2.624, 5.504, 21.501], [-7.855, 2.241, 21.234], [-12.997, 2.29, 21.306], [-2.758, 2.176, 21.538]]}, "structure_relaxed_in_r2scan": {"lattice_angstrom": [[0.0, 6.662, 0.0], [-15.386, 0.0, 0.0], [3.153, 2.708, 38.548]], "species": ["In", "In", "In", "Sc", "Sc", "Si", "Sc", "Sc", "Sc", "Sc", "Sc", "Sc", "Si", "Si", "Sc", "Sc", "Si", "Sc", "Sc", "Si", "Si", "Si", "Si", "Sc", "Si", "Si", "Si", "Sc", "Si", "Si", "Si", "Sc", "Si", "Sc", "Si", "Si", "Si", "Si", "Si", "Si", "Si", "Si", "Si", "Si", "Si", "Si", "Si", "Si", "Si", "Si", "Si", "Si", "Si", "Si", "Si", "Si", "Si", "Si", "Si", "Si", "Si", "Si", "Si", "Si", "Si", "Si", "Si", "Si", "Si", "Si", "Si", "Si", "Si", "Si", "Si", "Si", "Si", "Si", "Si", "Si", "Si", "Si", "Si", "Si", "Si", "Si", "Si", "Si", "Si", "Si", "Si", "Si", "Si", "Si", "Si", "Si", "Si", "Si", "Si", "Si", "Si", "Si", "Si", "Si", "Si", "Si", "Si", "Si", "Si", "Si", "Si", "Si", "Si", "Si", "Si", "Si", "Si", "Si", "Si", "Si", "Si", "Si", "Si", "Si", "Si", "Si", "Si", "Si", "Si", "Si", "Si", "Si", "Sc", "Si", "Si", "Sc", "Si", "Si", "Sc", "Si", "Si", "Si", "Si", "Si", "Si", "Sc", "Sc", "Sc", "Sc", "Sc", "Si", "Si", "Si", "Si", "Sc", "Sc", "Sc", "Sc", "Sc", "Sc", "Sc", "Sc", "In", "In", "In", "Sc", "In", "In", "In", "Sc", "Sc", "Sc", "Sc", "Sc", "Sc", "Sc", "Sc", "Sc", "Sc", "Sc", "Sc", "Sc", "Sc", "Sc", "Sc", "Sc", "Sc", "In", "In", "In"], "cartesian_positions_angstrom": [[-13.663, 2.714, -15.595], [-3.212, 2.902, -15.532], [-8.25, 2.708, -15.451], [-8.898, 5.762, -15.143], [-3.375, 6.319, -15.222], [-11.558, 4.309, -15.043], [-13.153, 6.409, -14.776], [-0.598, 4.644, -14.733], [-0.648, 1.322, -14.527], [-10.791, 1.865, -14.118], [-5.943, 4.348, -14.068], [-6.143, 0.941, -14.091], [-1.827, 6.265, -12.884], [-8.024, 5.931, -12.631], [-3.308, 2.199, -12.69], [-13.83, 2.84, -12.659], [-4.193, 6.005, -12.589], [-10.906, 5.064, -12.505], [-8.382, 2.942, -12.374], [-12.353, 0.636, -12.272], [-0.973, 3.912, -12.226], [-5.82, 2.662, -11.987], [-0.772, 1.494, -11.685], [-14.662, 5.981, -11.554], [-10.997, 2.611, -11.469], [-7.117, 0.924, -10.986], [-4.715, 0.788, -10.764], [-6.281, 4.959, -10.618], [-12.827, 3.907, -10.487], [-2.274, 3.028, -10.472], [-9.173, 4.471, -10.404], [-9.686, 0.532, -10.326], [-12.22, 6.122, -10.288], [-2.202, 6.104, -10.208], [-15.355, 6.598, -8.524], [-5.746, 3.368, -8.409], [-7.684, 6.615, -8.378], [-3.976, 0.038, -8.266], [-9.548, 3.444, -8.284], [-13.382, 3.368, -8.246], [-1.896, 3.339, -8.181], [-11.581, 0.009, -8.113], [-1.909, 1.05, -7.518], [-13.539, 1.129, -7.497], [-9.573, 1.157, -7.508], [-3.886, 4.437, -7.458], [-15.331, 4.478, -7.478], [-5.858, 1.194, -7.485], [-7.607, 4.435, -7.42], [-11.487, 4.425, -7.391], [-5.77, 1.11, -5.104], [-7.693, 4.442, -5.104], [-1.923, 1.11, -5.104], [-3.846, 4.442, -5.104], [-13.462, 1.11, -5.104], [0.0, 4.442, -5.104], [-9.616, 1.11, -5.104], [-11.539, 4.442, -5.104], [-3.846, 2.221, -4.318], [-5.77, 5.552, -4.318], [0.0, 2.221, -4.318], [-1.923, 5.552, -4.318], [-11.539, 2.221, -4.318], [-13.462, 5.552, -4.318], [-7.693, 2.221, -4.318], [-9.616, 5.552, -4.318], [-3.846, 2.221, -1.963], [-5.77, 5.552, -1.963], [0.0, 2.221, -1.963], [-1.923, 5.552, -1.963], [-11.539, 2.221, -1.963], [-13.462, 5.552, -1.963], [-7.693, 2.221, -1.963], [-9.616, 5.552, -1.963], [-1.923, 3.331, -1.178], [-3.846, 0.0, -1.178], [-13.462, 3.331, -1.178], [0.0, 6.662, -1.178], [-9.616, 3.331, -1.178], [-11.539, 6.662, -1.178], [-5.77, 3.331, -1.178], [-7.693, 6.662, -1.178], [-1.923, 3.331, 1.178], [-3.846, 6.662, 1.178], [-13.462, 3.331, 1.178], [0.0, 6.662, 1.178], [-9.616, 3.331, 1.178], [-11.539, 6.662, 1.178], [-5.77, 3.331, 1.178], [-7.693, 6.662, 1.178], [0.0, 4.442, 1.963], [-1.923, 1.11, 1.963], [-11.539, 4.442, 1.963], [-13.462, 1.11, 1.963], [-7.693, 4.442, 1.963], [-9.616, 1.11, 1.963], [-3.846, 4.442, 1.963], [-5.77, 1.11, 1.963], [0.0, 4.442, 4.318], [-1.923, 1.11, 4.318], [-11.539, 4.442, 4.318], [-13.462, 1.11, 4.318], [-7.693, 4.442, 4.318], [-9.616, 1.11, 4.318], [-3.846, 4.442, 4.318], [-5.77, 1.11, 4.318], [-13.462, 5.552, 5.104], [0.0, 2.221, 5.104], [-9.616, 5.552, 5.104], [-11.539, 2.221, 5.104], [-5.77, 5.552, 5.104], [-7.693, 2.221, 5.104], [-1.923, 5.552, 5.104], [-3.846, 2.221, 5.104], [-11.577, 2.248, 7.418], [-13.564, 5.596, 7.425], [-9.641, 5.54, 7.462], [-15.375, 2.159, 7.454], [-7.601, 2.242, 7.471], [-1.896, 5.55, 7.49], [-3.866, 2.233, 7.482], [-5.776, 5.478, 7.521], [-11.61, 0.002, 8.16], [-9.612, 3.244, 8.189], [-7.724, 0.001, 8.222], [-3.848, 6.648, 8.231], [-13.478, 3.407, 8.267], [-1.876, 3.296, 8.253], [-0.028, 6.641, 8.414], [-5.724, 3.308, 8.498], [-9.93, 2.266, 10.382], [-11.85, 0.693, 10.397], [-10.17, 5.002, 10.481], [-13.182, 4.241, 10.514], [-8.312, 0.486, 10.473], [-14.688, 1.653, 10.447], [-3.817, 6.708, 10.603], [-1.646, 3.279, 10.624], [-4.425, 2.911, 11.061], [-6.08, 0.77, 11.244], [-6.901, 3.934, 11.639], [-2.087, 1.184, 11.79], [-15.055, 4.005, 11.961], [-10.408, 0.448, 12.307], [-5.168, 5.392, 12.17], [-11.93, 2.722, 12.385], [-2.399, 5.17, 12.479], [-13.05, 6.15, 12.687], [-8.983, 2.778, 12.916], [-7.856, 6.159, 13.01], [-10.532, 4.973, 13.175], [-6.414, 2.13, 13.107], [-14.377, 1.962, 13.16], [-2.671, 2.715, 13.617], [-0.88, 0.644, 14.39], [-4.438, 0.667, 14.079], [-5.106, 4.027, 14.47], [-0.241, 3.879, 14.67], [-10.416, 0.553, 14.948], [-10.433, 3.787, 15.511], [-7.518, 1.853, 15.672], [-13.244, 1.92, 15.616], [-13.024, 5.51, 15.846], [-7.846, 5.441, 15.95], [-2.729, 5.539, 15.891], [-2.786, 2.383, 16.163], [-5.283, 2.197, 17.772], [-10.38, 2.053, 17.838], [-0.186, 2.223, 17.661], [-5.249, 5.605, 17.532], [-10.421, 5.637, 17.852], [-0.186, 5.603, 17.558], [-7.822, 0.516, 18.614], [-12.981, 0.599, 18.568], [-2.72, 0.592, 18.711], [-7.811, 3.817, 18.476], [-12.99, 3.822, 18.39], [-2.776, 3.925, 18.714], [-5.261, 3.785, 20.581], [-10.424, 3.802, 20.446], [-15.54, 3.867, 20.381], [-5.229, 0.446, 20.481], [-10.382, 0.602, 20.628], [-15.547, 0.612, 20.474], [-7.841, 5.43, 21.357], [-13.014, 5.524, 21.169], [-2.61, 5.498, 21.493], [-7.853, 2.236, 21.234], [-13.012, 2.312, 21.282], [-2.765, 2.161, 21.536]]}}, {"contact_face": "(0001)", "contact_strains_percent": [3.5, 3.5], "area_angstrom2": 38.4, "formula": "In6Sc21Si42", "electron_barrier_eV": 0.07, "hole_barrier_eV": 1.05, "interface_energy_J_per_m2": -0.41, "rough_electron_barriers_at_the_semiconductors_upper_and_lower_faces_from_the_field_in_its_middle_eV": [0.17, -0.04], "depth_of_the_deepest_atom_whose_bonding_differs_from_the_bulks_angstrom": 3.9, "k_mesh": [6, 6, 1], "largest_force_eV_per_angstrom": 0.066, "relaxation_settled": true, "thickest_mixed_layer_angstrom": 0.9, "contact_atoms": 27, "contact_atoms_over_3.6_angstrom_from_the_semiconductors": 16, "structure_from_the_learned_potential": {"lattice_angstrom": [[0.0, 6.662, 0.0], [-5.77, -3.331, 0.0], [-1.881, -4.16, 38.143]], "species": ["Sc", "Sc", "In", "Sc", "In", "Sc", "Sc", "Sc", "Si", "Si", "Si", "Sc", "Si", "Si", "Si", "Si", "Si", "Si", "Si", "Si", "Si", "Si", "Si", "Si", "Si", "Si", "Si", "Si", "Si", "Si", "Si", "Si", "Si", "Si", "Si", "Si", "Si", "Si", "Si", "Si", "Si", "Si", "Si", "Si", "Si", "Si", "Si", "Si", "Sc", "Sc", "Si", "Si", "Si", "Sc", "Sc", "Sc", "In", "In", "Sc", "Sc", "Sc", "In", "Sc", "Sc", "Sc", "In", "Sc", "Sc", "Sc"], "cartesian_positions_angstrom": [[-1.044, 2.208, -15.162], [-0.938, 5.581, -15.142], [-3.836, 0.596, -15.119], [-3.824, 3.975, -15.108], [-5.759, -2.646, -12.813], [-5.759, 0.464, -12.628], [-2.793, -0.95, -12.42], [-2.949, 2.393, -12.408], [-5.769, 2.407, -10.626], [-3.942, 0.67, -10.585], [-1.805, 4.018, -10.559], [-0.001, 1.925, -10.024], [-3.856, 0.029, -8.292], [-1.904, 3.362, -8.281], [-5.762, 3.18, -8.279], [-1.895, 1.085, -7.513], [-3.866, 4.418, -7.51], [-5.764, 1.034, -7.383], [-1.923, 1.11, -5.104], [-3.846, -2.221, -5.104], [0.0, 4.442, -5.104], [0.0, 2.221, -4.318], [-1.923, -1.11, -4.318], [-3.846, 2.221, -4.318], [0.0, 2.221, -1.963], [-1.923, -1.11, -1.963], [-3.846, 2.221, -1.963], [-3.846, 0.0, -1.178], [0.0, 6.662, -1.178], [-1.923, 3.331, -1.178], [-3.846, 0.0, 1.178], [0.0, 6.662, 1.178], [-1.923, 3.331, 1.178], [-1.923, 1.11, 1.963], [-3.846, -2.221, 1.963], [0.0, 4.442, 1.963], [-1.923, 1.11, 4.318], [-3.846, -2.221, 4.318], [0.0, 4.442, 4.318], [0.0, 2.221, 5.104], [-1.923, -1.11, 5.104], [-3.846, 2.221, 5.104], [-3.82, 2.188, 7.453], [-1.965, 5.515, 7.452], [-5.782, -1.119, 7.454], [-5.779, 3.311, 8.132], [-3.893, -0.032, 8.384], [-1.895, 3.303, 8.401], [-4.24, 2.461, 10.206], [-1.538, 5.792, 10.212], [-4.051, -0.236, 10.796], [-1.743, 3.099, 10.837], [-5.769, -1.985, 11.103], [-3.102, 4.617, 12.664], [-2.661, 1.276, 12.671], [-5.769, 0.08, 12.882], [-5.757, 2.983, 13.122], [-1.89, 3.082, 15.399], [-1.908, -0.348, 15.406], [-4.838, -1.869, 15.444], [-4.649, 1.49, 15.467], [-5.737, 3.093, 17.956], [-5.74, -0.202, 17.944], [-2.794, 1.417, 17.964], [-2.87, 4.728, 17.958], [-1.875, 3.091, 20.479], [-4.755, 1.454, 20.479], [-4.805, -1.9, 20.477], [-1.872, -0.266, 20.498]]}, "structure_relaxed_in_r2scan": {"lattice_angstrom": [[0.0, 6.662, 0.0], [-5.77, -3.331, 0.0], [-1.904, -4.168, 38.14]], "species": ["Sc", "Sc", "In", "Sc", "In", "Sc", "Sc", "Sc", "Si", "Si", "Si", "Sc", "Si", "Si", "Si", "Si", "Si", "Si", "Si", "Si", "Si", "Si", "Si", "Si", "Si", "Si", "Si", "Si", "Si", "Si", "Si", "Si", "Si", "Si", "Si", "Si", "Si", "Si", "Si", "Si", "Si", "Si", "Si", "Si", "Si", "Si", "Si", "Si", "Sc", "Sc", "Si", "Si", "Si", "Sc", "Sc", "Sc", "In", "In", "Sc", "Sc", "Sc", "In", "Sc", "Sc", "Sc", "In", "Sc", "Sc", "Sc"], "cartesian_positions_angstrom": [[-1.021, 2.184, -15.179], [-0.952, 5.541, -15.16], [-3.816, 0.594, -15.118], [-3.855, 3.936, -15.124], [-5.775, -2.672, -12.792], [-5.75, 0.456, -12.627], [-2.809, -0.955, -12.47], [-2.929, 2.38, -12.422], [-5.772, 2.38, -10.632], [-3.931, 0.682, -10.588], [-1.832, 4.056, -10.552], [-0.019, 1.946, -10.002], [-3.845, 0.016, -8.295], [-1.918, 3.361, -8.292], [-5.765, 3.173, -8.279], [-1.901, 1.078, -7.508], [-3.868, 4.404, -7.492], [-5.756, 1.025, -7.394], [-1.923, 1.11, -5.104], [-3.846, -2.221, -5.104], [0.0, 4.442, -5.104], [0.0, 2.221, -4.318], [-1.923, -1.11, -4.318], [-3.846, 2.221, -4.318], [0.0, 2.221, -1.963], [-1.923, -1.11, -1.963], [-3.846, 2.221, -1.963], [-3.846, 0.0, -1.178], [0.0, 6.662, -1.178], [-1.923, 3.331, -1.178], [-3.846, 0.0, 1.178], [0.0, 6.662, 1.178], [-1.923, 3.331, 1.178], [-1.923, 1.11, 1.963], [-3.846, -2.221, 1.963], [0.0, 4.442, 1.963], [-1.923, 1.11, 4.318], [-3.846, -2.221, 4.318], [0.0, 4.442, 4.318], [0.0, 2.221, 5.104], [-1.923, -1.11, 5.104], [-3.846, 2.221, 5.104], [-3.819, 2.204, 7.443], [-1.963, 5.522, 7.441], [-5.783, -1.111, 7.461], [-5.771, 3.304, 8.125], [-3.892, -0.028, 8.398], [-1.888, 3.31, 8.418], [-4.247, 2.461, 10.213], [-1.551, 5.784, 10.209], [-4.058, -0.261, 10.804], [-1.763, 3.083, 10.851], [-5.757, -1.982, 11.068], [-3.034, 4.618, 12.708], [-2.7, 1.27, 12.692], [-5.778, 0.048, 12.875], [-5.719, 3.025, 13.113], [-1.908, 3.106, 15.401], [-1.89, -0.294, 15.417], [-4.809, -1.822, 15.441], [-4.678, 1.532, 15.478], [-5.733, 3.112, 17.955], [-5.768, -0.222, 17.96], [-2.819, 1.406, 17.968], [-2.884, 4.704, 17.968], [-1.888, 3.089, 20.482], [-4.761, 1.496, 20.464], [-4.8, -1.864, 20.478], [-1.851, -0.232, 20.49]]}}], "notes_on_the_results": {"notes": ["at electron barriers under 0.11 eV the Fermi level is inside r²SCAN's own conduction band, whose electrons may hold the barrier up", "in 1 of its 2 cells the two crystals have mixed, so the interface isn't abrupt: the barrier there is that of the mixed layer found, and not of the contact's own crystal and face, and the interface energy includes the heat of that reaction, as far as this thin cell and short search let it go", "the search could add or remove atoms at the chemical potentials given, as if from a reservoir, and the interface energy includes what that gained; had the two crystals been their only source, with pure elements left over, the same cells would give −0.37 J/m², or less if those elements reacted in turn"]}, "run_times": ["structure search with the learned potential PET-MAD, 2 runs (69 to 190 atoms): 439 to 912 s each on 16 vCPUs (AMD EPYC).", "r²SCAN relaxation in our DFT code, 2 runs (69 to 190 atoms): 37 to 227 s each on 16 vCPUs (AMD EPYC, Intel Xeon).", "r²SCAN single point in our DFT code (190 atoms): 1,091 s on 16 vCPUs (Intel Xeon).", "r²SCAN single point in our DFT code (69 atoms): 76 s on 16 vCPUs (AMD EPYC)."]}